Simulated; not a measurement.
{"series": "Co adatoms on Ir(111), under strain", "what_changes": "the biaxial strain", "about": "These values are gathered from the members' own records, and the series may have further members that aren't given here. A pair of members is compared in the methods that have both. The methods disagree on it if two put it in opposite orders, each by more than any stated margin, and it's otherwise too close to tell if one is within that margin. Signs are counted likewise. A percentage is null where the mean size is within the margin. Agreement between methods doesn't show that they're right.", "quantities": [{"quantity": "barrier for hopping, in the easiest direction, in eV", "methods_and_checks": [{"for": ["3% of biaxial compression", "1.5% of biaxial compression", "1.5% of biaxial tension", "3% of biaxial tension"], "about": "Plane-wave PAW in the DFT code. Sites and paths were searched on a learned potential that was corrected to each member's first method, and were converged in every semilocal one, while any hybrid's values are single points. A barrier for hopping is the highest saddle on the lowest route that was found from the adatom's lowest site to a copy of it, less that site's energy. On flat faces, mostly of metals, r²SCAN+rVV10's barriers have a median error of 26% against 87 measurements, which misses our mark of 20%. No strained, capped, alloyed or partly covered metal was among them."}, {"for": ["no strain"], "about": "Plane-wave PAW in the DFT code. Sites and paths were searched on a learned potential that was corrected to each member's first method, and were converged in every semilocal one, while any hybrid's values are single points. A barrier for hopping is the highest saddle on the lowest route that was found from the adatom's lowest site to a copy of it, less that site's energy. On flat faces, mostly of metals, r²SCAN+rVV10's barriers have a median error of 26% against 87 measurements, which misses our mark of 20%."}], "members": [{"member": "3% of biaxial compression", "r²SCAN+rVV10": 0.167, "PBEsol": 0.196, "RPBE": 0.162}, {"member": "1.5% of biaxial compression", "r²SCAN+rVV10": 0.186, "PBEsol": 0.24, "RPBE": 0.185}, {"member": "no strain", "r²SCAN+rVV10": 0.214, "PBEsol": 0.291, "RPBE": 0.217}, {"member": "1.5% of biaxial tension", "note": "Its own record lists a doubt.", "r²SCAN+rVV10": 0.228, "PBEsol": 0.351, "RPBE": 0.257}, {"member": "3% of biaxial tension", "note": "Its own record lists a doubt.", "r²SCAN+rVV10": 0.272, "PBEsol": 0.425, "RPBE": 0.312}], "agreement": {"margin": 0.02, "all methods": {"on_each_member's_sign": {"agree": 5, "disagree": 0}, "on_each_pair's_order": {"agree": 8, "disagree": 0, "too_close_to_tell": 2}}, "PBEsol against r²SCAN+rVV10": {"on_each_member's_sign": {"agree": 5, "disagree": 0}, "on_each_pair's_order": {"agree": 8, "disagree": 0, "too_close_to_tell": 2}, "mean_difference": 0.0872, "mean_absolute_difference_as_percent_of_the_mean_size": 40.9, "mean_absolute_difference_in_changes_between_members_as_percent_of_their_mean_size": 125.8}, "RPBE against r²SCAN+rVV10": {"on_each_member's_sign": {"agree": 5, "disagree": 0}, "on_each_pair's_order": {"agree": 8, "disagree": 0, "too_close_to_tell": 2}, "mean_difference": 0.0132, "mean_absolute_difference_as_percent_of_the_mean_size": 7.3, "mean_absolute_difference_in_changes_between_members_as_percent_of_their_mean_size": 47.6}}}, {"quantity": "adsorption energy, in eV", "methods_and_checks": ["Plane-wave PAW in the DFT code. Sites and paths were searched on a learned potential that was corrected to each member's first method, and were converged in every semilocal one, while any hybrid's values are single points. An adsorption energy is from the clean slab and the free atom, and is negative where the atom binds. Against 26 measured adsorption energies of metal atoms, nearly all on metals, r²SCAN+rVV10's median error is 26% (0.53 eV; always guessing the measured median gives 15%), and it binds too strongly in 21. That misses our mark of 10%."], "members": [{"member": "3% of biaxial compression", "r²SCAN+rVV10": -3.941, "PBEsol": -4.413, "RPBE": -3.278}, {"member": "1.5% of biaxial compression", "r²SCAN+rVV10": -4.025, "PBEsol": -4.541, "RPBE": -3.348}, {"member": "no strain", "r²SCAN+rVV10": -4.08, "PBEsol": -4.646, "RPBE": -3.428}, {"member": "1.5% of biaxial tension", "note": "Its own record lists a doubt.", "r²SCAN+rVV10": -4.177, "PBEsol": -4.787, "RPBE": -3.557}, {"member": "3% of biaxial tension", "note": "Its own record lists a doubt.", "r²SCAN+rVV10": -4.328, "PBEsol": -4.992, "RPBE": -3.742}], "agreement": {"margin": 0.02, "all methods": {"on_each_member's_sign": {"agree": 5, "disagree": 0}, "on_each_pair's_order": {"agree": 10, "disagree": 0}}, "PBEsol against r²SCAN+rVV10": {"on_each_member's_sign": {"agree": 5, "disagree": 0}, "on_each_pair's_order": {"agree": 10, "disagree": 0}, "mean_difference": -0.566, "mean_absolute_difference_as_percent_of_the_mean_size": 13.8, "mean_absolute_difference_in_changes_between_members_as_percent_of_their_mean_size": 51.6}, "RPBE against r²SCAN+rVV10": {"on_each_member's_sign": {"agree": 5, "disagree": 0}, "on_each_pair's_order": {"agree": 10, "disagree": 0}, "mean_difference": 0.64, "mean_absolute_difference_as_percent_of_the_mean_size": 15.6, "mean_absolute_difference_in_changes_between_members_as_percent_of_their_mean_size": 24.3}}}]}